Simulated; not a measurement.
{"formula": "Ac3Nb2N5S2", "space_group": "I4/mmm", "property": "refractive index and optical absorption", "method": {"name": "r²SCAN by independent particles, moved to HSE06's gap, without excitons, local fields, phonons or spin–orbit coupling", "program": "dft", "known_error": "In our tests on 54 crystals with direct gaps over 1.2 eV, it missed the refractive index measured below the gap by 3% on average, while Abbe numbers were about a quarter too high, and absorption near the edge was often only half the measured."}, "caution": "Some of these results are doubtful; see the notes after them.", "values": {"refractive_index_at_long_wavelengths": 3.23, "electronic_permittivity": 10.4, "refractive_index_at_589_nm": 3.25, "refractive_index_at_589_nm_by_polarisation": {"across c": 3.3, "along c": 3.17}, "birefringence_at_long_wavelengths": 0.558, "birefringence_at_589_nm": 0.136, "abbe_number": null, "onset_of_direct_absorption_at_1_per_μm_eV": 0.92, "onset_above_band_gap_eV": 0.24, "onset_of_direct_absorption_at_10_per_μm_eV": 1.67, "direct_absorption_at_589_nm_per_μm": 13, "efficiency_of_an_ideal_solar_cell_0.5_μm_thick_by_direct_absorption_percent": 18.9}, "structure": {"cell": {"a": 4.165, "c": 23.845}, "sites": [["Ac", "2a", 0, 0, 0], ["Ac", "4e", 0, 0, 0.1666], ["Nb", "4e", 0, 0, 0.4178], ["N", "2b", 0, 0, 0.5], ["N", "8g", 0, 0.5, 0.0905], ["S", "4e", 0, 0, 0.2993]], "relaxed_in": "r²SCAN", "starting_structure": "a calculated one from the Alexandria database"}, "ground_state": {"method": "r²SCAN", "program": "dft", "energy_above_hull_meV_per_atom": 0, "magnetic_order": "none"}, "notes_on_the_results": {"notes": ["Every transition is moved up by 0.46 eV, which makes the least direct gap 0.92 eV, as in HSE06. The band gap in HSE06 is 0.68 eV, and without phonons nothing is absorbed between the two.", "The transition across r²SCAN's least direct gap, at Γ, is allowed: its Kane energy 2|p|²/m is 2.10 eV, as a mean over polarisations (3.2 across c and 0.00 along c). That is summed over the 2 transitions within about 0.03 eV of the lowest.", "Some polarisation reaches 1 per μm at 0.92 eV, and at 1.72 eV all of them do, a spread of 0.80 eV. By axis, it is first reached at 0.92 eV across c and 1.72 eV along c.", "Up to 8 eV, the mean ε₂, smoothed by 0.1 eV, has peaks of 6.9 at 2.6 eV and 9.9 at 4.6 eV.", "Light of 589 nm lies above the direct gap, so the index there is the real part of a complex one, which we haven't tested and which can change fast with the wavelength. The mean index rises by 0.1117 from 656 to 486 nm, for an Abbe number of 20.1, which doesn't count, since the crystal absorbs at or near those wavelengths.", "Sunlight (AM1.5G) offers 61.1 mA/cm² above the band gap of 0.68 eV, of which a film 500 nm thick on a mirror, with no reflection at its front, absorbs 51.5 by direct transitions. With only the radiative loss of a perfect absorber with that gap, a film's efficiency would be 18.9%.", "Spin–orbit coupling, which is left out, narrows the least direct gap by 0.11 eV, and may move the onsets by as much.", "The onsets share the error of HSE06's gap. In our tests on 27 semiconductors to which it gave under 1 eV, HSE06 missed the measured gap by 0.2 eV on average.", "The remaining notes are on the crystal's structure and ground state.", "In r²SCAN, a gap as narrow as this crystal's is often half the real one, or less."]}, "run_times": {"this_property": ["HSE06 single point with band energies, 2 runs (12 atoms, 147 k-points, bands at 3 k-points): 53 to 67 s each on 32 vCPUs (Intel Xeon).", "HSE06 single point (12 atoms, 147 k-points): 82 s on 16 vCPUs (Intel Xeon).", "r²SCAN single point with independent-particle optics, 2 runs (12 atoms, 144 k-points): 30 s (1 k-point for the optics, 61 empty bands) and 6.4 min (88 empty bands, k·p interpolation between the k-points) on 4 vCPUs (Intel Xeon).", "Together these used 1.9 vCPU-hours."]}}